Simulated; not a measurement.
{"formula": "KAgCO3", "space_group": "Ibca", "property": "refractive index and optical absorption", "method": {"name": "r²SCAN by independent particles, moved to HSE06's gap, without excitons, local fields, phonons or spin–orbit coupling", "program": "dft", "known_error": "In our tests on 54 crystals with direct gaps over 1.2 eV, it missed the refractive index measured below the gap by 3% on average, while Abbe numbers were about a quarter too high, and absorption near the edge was often only half the measured."}, "notes": ["The onsets share the error of HSE06's gap. In our tests on 80 compounds of Cu or Ag, HSE06 missed the measured gap by 0.35 eV on average, and was usually too narrow.", "The remaining notes are on the crystal's structure and ground state.", "r²SCAN puts Cu's and Ag's filled d levels too high, so such a compound's gap is typically 0.8 to 1.5 eV too narrow, and can close."], "structure": {"cell": {"a": 5.686, "b": 5.882, "c": 20.579}, "sites": [["K", "8e", 0, 0.25, 0.1807], ["Ag", "8d", 0.25, 0.1351, 0], ["C", "8e", 0, 0.25, 0.3727], ["O", "8e", 0, 0.25, 0.3108], ["O", "16f", 0.1431, 0.115, 0.9028]], "relaxed_in": "r²SCAN", "starting_structure": "a measured one from the Crystallography Open Database"}, "values": {"refractive_index_at_long_wavelengths": 1.81, "electronic_permittivity": 3.28, "refractive_index_at_589_nm": 1.85, "refractive_index_at_589_nm_by_polarisation": {"along a": 1.82, "along b": 1.85, "along c": 1.89}, "birefringence_at_long_wavelengths": 0.07, "birefringence_at_589_nm": 0.069, "abbe_number": 25, "onset_of_direct_absorption_at_1_per_μm_eV": 4.72, "onset_above_band_gap_eV": 0.93, "onset_of_direct_absorption_at_10_per_μm_eV": 4.91, "direct_absorption_at_589_nm_per_μm": 0, "efficiency_of_an_ideal_solar_cell_0.5_μm_thick_by_direct_absorption_percent": 0.0}, "ground_state": {"method": "r²SCAN", "program": "dft", "energy_above_hull_meV_per_atom": 0, "magnetic_order": "none"}, "notes_on_the_results": {"notes": ["Every transition is moved up by 1.12 eV, which makes the least direct gap 3.81 eV, as in HSE06. That is also its band gap, to within 0.02 eV.", "The transition across r²SCAN's least direct gap, at Γ, is forbidden or nearly so: its Kane energy 2|p|²/m is under 0.01 eV. The first transition at that point whose mean Kane energy is 1 eV or more lies 1.24 eV higher.", "Direct absorption that is under 1 per μm, but can still matter in a thick piece, begins at the least direct gap of 3.81 eV.", "Some polarisation reaches 1 per μm at 4.48 eV, and at 4.80 eV all of them do, a spread of 0.32 eV. By axis, it is first reached at 4.80 eV along a, 4.68 eV along b and 4.48 eV along c.", "Up to 11 eV, the mean ε₂, smoothed, has peaks of 4.9 at 5.1 eV, 3.3 at 6.1 eV, 3.9 at 8.7 eV and 1.5 at 10.5 eV."]}, "run_times": {"this_property": ["HSE06 single point with band energies (24 atoms, 32 k-points, bands at 3 k-points): 41 s on 16 vCPUs (AMD EPYC).", "r²SCAN single point with independent-particle optics, 2 runs (24 atoms, 64 k-points): 32 s (1 k-point for the optics, 39 empty bands) and 8.1 min (74 empty bands) on 4 vCPUs (AMD EPYC).", "Together these used 46 vCPU-minutes."]}}